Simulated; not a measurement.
{"formula": "TbCrB4", "space_group": "Pbam", "property": "electric field gradients and quadrupole couplings", "method": {"name": "r²SCAN", "program": "our DFT code", "known_error": "In our tests on 74 crystals, none a known magnet or with a U, 83 quadrupole couplings lay typically 10% from the measured ones, but small ones can be far off, and in four salts with nearly degenerate d orbitals Fe's Mössbauer splittings were mostly 1.6 to 3 times too large."}, "notes": ["The gradients are for atoms at rest. Vzz is the tensor's principal value of largest size. A coupling is the size of eQVzz/h, for the isotope's tabulated quadrupole moment Q (Stone, IAEA, INDC(NDS)-0833, 2021). A site's number counts its element's sites in the structure's order.", "The gradients are those of the magnetic state, whose order, uneven filling of the orbitals or slight distortion can give a site a gradient or an asymmetry that the structure's symmetry forbids. Where it makes a site's atoms differ, the largest is given. An NQR line leaves out the hyperfine field of that order, which would split it.", "In our tests on five metals of lanthanides with 4f in the core, each relaxed in both codes, our DFT code's and VASP's gradients at atoms other than the lanthanide and Pt differed by up to a quarter, and small ones and their asymmetries by more.", "Any hyperfine field from the 4f moments of Tb is left out.", "The remaining notes are on the crystal's structure and ground state.", "Tb is calculated as trivalent, with its 4f electrons held in the core, so their moment and levels are left out. Its PAW file is pslibrary's, regenerated with an added f projector that was set by agreement with VASP.", "r²SCAN can give a metal moments that are too large, or that the real one lacks, and can choose the wrong order."], "caution": "Some of these results are doubtful; see the notes after them.", "values": {"sites": {"Tb": {"Vzz_1e21_V_per_m2": null}, "Cr": {"Vzz_1e21_V_per_m2": 2.42, "asymmetry": 0.55, "isotope": "53Cr", "quadrupole_coupling_size_MHz": 8.77, "highest_NQR_line_MHz": 4.6}, "B1": {"Vzz_1e21_V_per_m2": 0.53, "asymmetry": 0.97, "Vzz_axis": "along c", "isotope": "11B", "quadrupole_coupling_size_MHz": 0.522, "highest_NQR_line_MHz": 0.299}, "B2": {"Vzz_1e21_V_per_m2": 0.62, "asymmetry": 0.35, "Vzz_axis": "along c", "isotope": "11B", "quadrupole_coupling_size_MHz": 0.608, "highest_NQR_line_MHz": 0.31}, "B3": {"Vzz_1e21_V_per_m2": 0.58, "asymmetry": 0.9, "Vzz_axis": "along c", "isotope": "11B", "quadrupole_coupling_size_MHz": 0.57, "highest_NQR_line_MHz": 0.321}, "B4": {"Vzz_1e21_V_per_m2": -0.37, "asymmetry": 0.15, "Vzz_axis": "towards a neighbouring B", "isotope": "11B", "quadrupole_coupling_size_MHz": 0.361, "highest_NQR_line_MHz": 0.181}}}, "structure": {"cell": {"a": 5.951, "b": 11.508, "c": 3.468}, "sites": [["Tb", "4g", 0.1237, 0.1513, 0], ["Cr", "4g", 0.126, 0.4173, 0], ["B", "4h", 0.0252, 0.6907, 0.5], ["B", "4h", 0.1129, 0.5463, 0.5], ["B", "4h", 0.138, 0.9677, 0.5], ["B", "4h", 0.2184, 0.8156, 0.5]], "relaxed_in": "r²SCAN", "starting_structure": "a calculated one from the Materials Project"}, "ground_state": {"method": "r²SCAN", "program": "our DFT code", "energy_above_hull_meV_per_atom": 0, "magnetic_order_without_4f_moments": "antiferromagnetic"}, "notes_on_the_results": {"notes": ["In 10²¹ V/m², Vzz comes out as −5.16 (asymmetry 0.74) at Tb. That isn't given as a value, since the 4f electrons are frozen as a round shell, which leaves out their own gradient.", "By Löwdin's projections, B1's p orbital along the axis of Vzz holds 0.86 electrons, and the two across it 0.85 each on average; B2's p orbital along the axis of Vzz holds 0.90 electrons, and the two across it 0.86 each on average; B3's p orbital along the axis of Vzz holds 0.86 electrons, and the two across it 0.86 each on average. These counts move charge from anions to cations, so they compare only between sites with like neighbours, and to about 0.03 electron. In our tests an imbalance of under 0.2 electron followed the gradient poorly.", "At Cr, a coarser mesh of k-points may change the gradient by up to a quarter, or by 0.04 × 10²¹ V/m² where it is small.", "Where the asymmetry is near 1, Vzz's sign and axis say little."]}, "run_times": {"this_property": ["Our DFT code, r²SCAN single point with electric field gradients, 2 runs (24 atoms, spin-polarised): 67 s (360 k-points) and 1.9 min (784 k-points) on 16 vCPUs (AMD EPYC).", "Our DFT code, r²SCAN single point (24 atoms, 360 k-points, spin-polarised): 2.2 min on 16 vCPUs (AMD EPYC).", "Together these used 83 vCPU-minutes."]}}